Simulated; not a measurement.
{"formula": "Cs2SnP2Se6", "space_group": "P2_1/c", "property": "relaxed structure and ground state", "method": {"name": "rVV10", "program": "VASP 6.6.1", "in_general": "The crystal is relaxed with density functional theory in VASP, a plane-wave PAW code, using rVV10, a nonlocal van der Waals functional, with spin. DFT starts from a learned potential's guess (PET-MAD or PET-OMat) where that lies near the starting structure, and from the starting structure too where the guess goes far. A few collinear magnetic orders are tried wherever a moment survives, and the relaxation keeps the starting symmetry unless such an order lowers it. All this is at 0 K, for perfectly ordered crystals, without zero-point energy, spin–orbit coupling or a Hubbard U. VASP gives the energies, forces and stresses, and our own optimiser moves the atoms and the cell, with the stress corrected for the finite cutoff."}, "structure": {"cell": {"a": 10.152, "b": 13.074, "c": 11.035, "beta": 93.44}, "sites": [["Cs", "4e", 0.1139, 0.166, 0.0996], ["Cs", "4e", 0.3502, 0.6552, 0.8517], ["Sn", "4e", 0.2743, 0.0156, 0.7329], ["P", "4e", 0.0281, 0.0403, 0.4118], ["P", "4e", 0.4721, 0.5811, 0.4687], ["Se", "4e", 0.0113, 0.5806, 0.7658], ["Se", "4e", 0.1282, 0.6608, 0.1202], ["Se", "4e", 0.2263, 0.1077, 0.4423], ["Se", "4e", 0.2494, 0.5791, 0.4666], ["Se", "4e", 0.4367, 0.1925, 0.9021], ["Se", "4e", 0.4586, 0.0964, 0.2181]], "relaxed_in": "rVV10", "starting_structure": "a measured one from the Crystallography Open Database", "before_relaxation": {"space_group": "P2_1/c", "cell": {"a": 10.23, "b": 12.99, "c": 10.95, "beta": 94.53}, "sites": [["Cs", "4e", 0.114, 0.1658, 0.0978], ["Cs", "4e", 0.3426, 0.6563, 0.8407], ["Sn", "4e", 0.2774, 0.0184, 0.7303], ["P", "4e", 0.022, 0.0396, 0.4123], ["P", "4e", 0.4707, 0.5792, 0.4663], ["Se", "4e", 0.0004, 0.5792, 0.7695], ["Se", "4e", 0.1366, 0.6526, 0.1178], ["Se", "4e", 0.2126, 0.1068, 0.4346], ["Se", "4e", 0.2551, 0.5718, 0.4591], ["Se", "4e", 0.4426, 0.1911, 0.9076], ["Se", "4e", 0.4643, 0.094, 0.217]]}}, "values": {"volume_Å3_per_atom": 33.23, "density_g_per_cm3": 4.18, "formation_energy_eV_per_atom": -0.594, "band_gap_eV": 1.44, "least_direct_gap_eV": 1.47, "magnetic_order": "none"}, "measured": ["Measured at 293 K: a = 10.230 Å, b = 12.990 Å, c = 10.950 Å and β = 94.53° (Haynes et al., Journal of the American Chemical Society, 2017; COD 4131436). The relaxed volume is 0.8% larger. In the measured cell, the relaxed fractional coordinates put every atom within 0.16 Å of its measured place."], "notes_on_the_results": {"notes": ["Relaxed Cs₂SnP₂Se₆: space group P2_1/c, 44 atoms in the primitive cell, 33.23 Å³ per atom, 4.18 g/cm³", "Neighbours: Cs1 has 11 Se at 3.65 to 4.30 Å [1 more Se at 4.90 Å]. Cs2 has 10 Se at 3.65 to 4.42 Å, 2 P at 3.86 and 4.23 Å and 1 Sn at 4.38 Å [1 more P at 4.58 Å]. Sn has 6 Se at 2.89 to 3.43 Å. P1 has 3 Se (1 at 2.20, 1 at 2.25 and 1 at 2.26 Å) and 1 P at 2.31 Å. P2 has 3 Se (1 at 2.20, 1 at 2.23 and 1 at 2.26 Å), 1 P at 2.29 Å and 1 Cs at 3.86 Å. Se1 and Se2 have 1 P at 2.25 to 2.26 Å, 1 Sn at 2.97 to 3.02 Å (P–Se–Sn 80 to 81°) and 4 Cs at 3.65 to 4.30 Å. Se3, Se5 and Se6 have 1 P at 2.20 to 2.23 Å, 1 Sn at 3.10 to 3.43 Å and 3 Cs at 3.65 to 4.06 Å. Se4 has 1 P at 2.26 Å, 1 Sn at 2.89 Å (P–Se–Sn 83°) and 4 Cs (3 at 3.81 to 3.89 and 1 at 4.42 Å). The shortest Sn–P distance is 3.43 Å.", "Formation energy: −0.594 eV per atom, from bcc Cs (space group Im-3m), grey Sn (space group Fd-3m), black P (space group Cmce; measured enthalpies usually start from red P or else from white P, which lies higher) and trigonal Se (space group P3_121).", "Magnetism: no moments survive from a start with parallel spins.", "Band gap (rVV10): 1.44 eV, indirect, from a point near k = (0.35, 0, −0.3) to Γ. At their nearest, the two edges' k-points lie 0.27 Å⁻¹ apart. The least direct gap is 1.47 eV, at Γ. Here k is in the reciprocal axes of the conventional cell."]}, "run_times": {"this_calculation": ["The learned potential PET-MAD, first guess at the structure, which DFT may not use (44 atoms): 12 s on 4 vCPUs (AMD EPYC).", "VASP, rVV10 single point, 2 runs (44 atoms): 7.9 min (4 k-points, spin-polarised, light settings) and 12 min (16 k-points) on 32 vCPUs (AMD EPYC).", "The learned potential PET-OMat, finite-difference Hessian to precondition DFT's relaxation (44 atoms): 15 s on 4 vCPUs (AMD EPYC).", "VASP, rVV10 relaxation (44 atoms, 4 k-points, 7 steps): 35 min on 32 vCPUs (AMD EPYC).", "VASP, rVV10 single point with band energies (44 atoms, 8 k-points, bands at 72 k-points): 39 min on 32 vCPUs (AMD EPYC).", "Together these used 50 vCPU-hours."]}}